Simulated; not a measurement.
{"step": "NO* → N* + O*", "face": "β-Mo₂N(001)", "about": "Part of a network of reactions for the thermal atomic layer deposition of Mo2N on itself. The slab was cut from the crystal at rev-vdW-DF2's lattice (a = 4.244, c = 7.987 Å), and is 10.3 Å thick, with its lowest 67% of atoms held and Mo and N outermost. In rev-vdW-DF2 it had the lowest surface energy of 12 endings with the film's own formula, of 8 low-index faces that aren't polar, each in its smallest cell. In rev-vdW-DF2's tests of this slab with Cl, CO and an adatom, a finer k-mesh than the energies' moved an energy of adsorption by up to 0.03 eV (1.3%), a wider cell (where the site was the same) by 0.01 eV (0.4%), and more held layers by 0.01 eV (0.6%), where the percentages are of those energies' mean size. In rev-vdW-DF2 3.5% of the bulk crystal's phonon modes are imaginary, down to 125i cm⁻¹, so it may distort, though this slab didn't. By that functional's static energies this ending would take up more N wherever the film is stable, so a lone fragment here binds to a face that would probably be partly covered. Vibrations are taken on a rigid slab, so by the reduced mass the stretch of a bond to one of its N, other than H's, can be a quarter or more too low. The film is taken to be this form of the crystal, though it may grow in another, or be amorphous.", "method": "Plane-wave PAW DFT in our DFT code. rev-vdW-DF2 made the structures and vibrations, from starts that learned potentials proposed, and r²SCAN+rVV10, optB88-vdW and RPBE are single points on those structures. optB88-vdW is close kin to rev-vdW-DF2, so their agreement shows little, and RPBE has no dispersion, so it binds large fragments too weakly. A star marks what is adsorbed. Each fragment is alone in its cell on a clean face, where a film that grows is crowded and rough. Energies are electronic, with no zero-point energy unless they say so. The slab is Mo72N36, with its lowest 72 atoms held, in a cell of 1.08 nm² by 25 Å, with a dipole correction. Its k-mesh is 2×2 shifted for structures and 3×3 shifted for energies, which are extrapolated from a Gaussian smearing of 0.2 eV. Each energy had a search for lower electronic states. rev-vdW-DF2's also tested for a magnet, and the other methods have spin only where it found one. Wavenumbers are with the slab held still, so by the reduced mass the stretch of a bond to one of its atoms is too low, by up to about half where that atom is much the lighter. Reactants and products are each at their lowest found, and apart, from runs that aren't among those timed here. Atoms count as bonded within 1.22 times the sum of their covalent radii plus 0.1 Å, and hollows of different stacking aren't told apart.", "search": "The learned potential PET-MAD began 18 scans and 40 guesses with the bonds half made, and refined the lowest, which it also tried at 24 other places. Another learned potential climbed from 32 copies of the lowest tops. DFT tried 1 of the lowest paths, and a lower one may exist. Moves between sites and conformers are taken to be faster than the step. One calculator jumped between all these structures, which is the likely cause of any warning on its trajectory's energy.", "known_errors": ["Against 15 barriers of small molecules on Ru, Rh, Ir and NiAl, derived from measurements (three are those of functionals that match molecular beams, one of them RPBE), the mean absolute error was 0.41 eV (46% of the mean size) in rev-vdW-DF2, 0.50 (55%) in r²SCAN+rVV10, 0.35 (39%) in optB88-vdW and 0.16 (18%) in RPBE. On average rev-vdW-DF2 put the 7 from the gas 0.56 eV (77%) too low, the 5 splittings on the surface 0.29 eV (31%) too low and the 3 recombinations 0.28 eV (22%) too high. In rev-vdW-DF2, 29 differences between them of over 0.2 eV (0.87 on average) were 58% off, and 86% had the right sign. So rev-vdW-DF2 missed our pass mark (0.2 eV and 25%, with differences under 50% off and 85% right in sign). RPBE met it. Trends between faces are barely tested. No measured case had a halogen, a precursor or a large ligand, or was on Mo or a silicide.", "A random 162 steps were searched again on PET-MAD alone, about three times as hard and from another seed. In rev-vdW-DF2 its top was over 0.1 eV lower (about 14% of a typical barrier) in 24, and that much higher in 11. Only 10 of the lower ones were converged saddles that lead to the products, and those were at most 0.5 eV lower.", "As a test of the program alone, VASP made r²SCAN+rVV10 single points on the same structures for 1099 steps of smaller fragments without spin. Its barriers differed from our DFT code's by a mean 0.004 eV (0.6% of their mean size), and by at most 0.03."], "outcome": "The top is a saddle that was converged on DFT's forces, with a negative curvature along its mode. DFT relaxations from its two sides gave the structures before and after it. Those could stop at 0.05 eV/Å, so either may be a shelf and no true minimum.", "top_above_the_reactants_eV": {"rev-vdW-DF2": 0.31, "r²SCAN+rVV10": 0.37, "optB88-vdW": 0.28, "RPBE": 0.33, "range": "0.09 eV, 28% of their mean size (0.09 eV without RPBE)"}, "reaction_energy_eV": {"rev-vdW-DF2": -1.8, "r²SCAN+rVV10": -1.83, "optB88-vdW": -1.84, "RPBE": -1.73, "range": "0.11 eV, 6% of their mean size (0.04 eV without RPBE)", "signs": "agree"}, "rates": {"about": "By transition-state theory, at kT/h over the highest in free energy of the top and the two sides, with no tunnelling, diffusion or count of equivalent paths. Where two fragments meet, a constant is per site, and is to be multiplied by both coverages. The adsorbate's atoms vibrate harmonically on a rigid slab, with imaginary modes and those under 50 cm⁻¹ raised to that, which understates the entropy of what is loosely bound.", "°C": [200, 300, 400], "forward": {"rev-vdW-DF2_zero_point_change_to_the_top_eV": -0.05, "rev-vdW-DF2_prefactor_over_the_top_at_300_°C_per_s": "1.0e+13", "log10_rate_constant_per_s": {"rev-vdW-DF2": [10.1, 10.7, 11.1], "r²SCAN+rVV10": [9.5, 10.2, 10.6], "optB88-vdW": [10.5, 11.0, 11.3], "RPBE": [10.0, 10.5, 11.0], "range": [1.0, 0.8, 0.7], "range_without_RPBE": [1.0, 0.8, 0.7]}}, "backward": {"rev-vdW-DF2_zero_point_change_to_the_top_eV": 0.0, "rev-vdW-DF2_prefactor_over_the_top_at_300_°C_per_s": "3.9e+12", "log10_rate_constant_per_s": {"rev-vdW-DF2": [-9.9, -6.0, -3.2], "r²SCAN+rVV10": [-10.8, -6.7, -3.8], "optB88-vdW": [-10.0, -6.1, -3.3], "RPBE": [-9.3, -5.5, -2.8], "range": [1.5, 1.2, 1.0], "range_without_RPBE": [0.9, 0.7, 0.6]}}}, "in_rev-vdW-DF2": {"apart": {"NO*": "N to 2 Mo; O to 2 Mo", "N*": "N to 4 Mo", "O*": "O to 3 Mo"}, "along_the_path": {"before": {"eV_against_the_top_on_the_structures_mesh": -0.31, "parting_N1–O2_Å": 1.41, "bonded": "N to 2 Mo; O to 2 Mo"}, "top": {"eV_against_the_top_on_the_structures_mesh": 0.0, "parting_N1–O2_Å": 1.79, "bonded": "N to 2 Mo; O to 2 Mo"}, "after": {"eV_against_the_top_on_the_structures_mesh": -0.39, "parting_N1–O2_Å": 2.42, "bonded": "N to 2 Mo; O to 2 Mo"}}, "at_the_top": {"bonds_to_the_slab_Å": {"N1–Mo(s)": [1.92, 2.02], "O2–Mo(s)": [2.03, 2.07]}, "bader_charge_e": -1.52, "bader_charges_e": {"N1": -0.73, "O2": -0.79}, "work_function_eV": {"clean": 4.15, "with_it": 4.49}, "d_band_centre_of_the_bonded_atoms_when_clean_eV": -0.3, "largest_move_of_a_slab_atom_Å": 0.19, "wavenumbers_cm-1": "427i 294 322 438 456 533", "structure_Å": "N1 0.00 0.00 1.05; O2 -1.79 -0.08 1.17; Mo(s) 0.58 1.34 -0.20; Mo(s) 0.55 -1.49 -0.21; Mo(s) -2.33 -1.44 -0.24; Mo(s) -2.32 1.36 -0.23"}}, "run_times": ["a search for a fragment's poses with the learned potential PET-MAD (110 atoms): 291 s on 16 vCPUs (AMD EPYC).", "a search for a step's saddles with the learned potential PET-MAD (110 atoms): 724 s on 16 vCPUs (Intel Xeon).", "rev-vdW-DF2 search for a saddle and its ends in our DFT code, with the learned potential PET-MAD choosing the steps (110 atoms): 767 s on 16 vCPUs (Intel Xeon).", "rev-vdW-DF2 relaxation of a slab in our DFT code (108 atoms): 56 s on 16 vCPUs (AMD EPYC).", "rev-vdW-DF2 single point on a slab in our DFT code, with a search for lower electronic states, 3 runs (108 to 110 atoms): 35 to 473 s each on 16 vCPUs (AMD EPYC, Intel Xeon).", "r²SCAN+rVV10 single point on a slab in our DFT code, with a search for lower electronic states, 2 runs (108 to 110 atoms): 182 to 332 s each on 16 vCPUs (AMD EPYC, Intel Xeon).", "optB88-vdW single point on a slab in our DFT code, with a search for lower electronic states, 2 runs (108 to 110 atoms): 65 to 247 s each on 16 vCPUs (AMD EPYC, Intel Xeon).", "RPBE single point on a slab in our DFT code, with a search for lower electronic states, 2 runs (108 to 110 atoms): 109 to 180 s each on 16 vCPUs (Intel Xeon).", "searches for saddles and their ends with a learned potential, and not DFT (110 atoms): 11 s on one shared H100.", "rev-vdW-DF2 force constants of an adsorbate by finite differences in our DFT code (110 atoms): 1,535 s on 16 vCPUs (Intel Xeon)."]}